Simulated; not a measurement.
{"title": "The resistivity that dilute Al adds to Ag", "method": "Plane-wave PAW DFT in our DFT code, at 570 eV with a Fermi–Dirac smearing of 0.1 eV. In a small cell of 64 sites, r²SCAN relaxed each defect from one or more shaken starts with no symmetry, and the lowest end was searched for lower electronic and magnetic states in each functional but LAK, which is run without spin, and only where r²SCAN finds no moment. A moment that gains under 0.01 eV is dropped. That form, and up to two within 0.2 eV of it, were then relaxed with their symmetry held in a large cell of 216 sites at the crystal's own lattice, which chose between them. The resistivity is that of a lone defect in the infinite metal, to all orders in the large cell's self-consistent potential (on 4×4×4 k-points), and is averaged over its equivalent sites and orientations. One at.% is one defect for each 100 of the crystal's atoms. PBEsol, RPBE and LAK take the same structure, scaled to their own volume of the crystal. It's the cold, dilute limit, with no phonons, clusters or Kondo effect, and with no spin–orbit coupling unless that is named.", "our tests": "In our r²SCAN tests on about ten symmetric defects in six good metals, a denser mesh or a smearing of 0.04 eV changed the resistivity by at most 2%, and a cell of half the size by at most 4% (or 5% for one very weak scatterer). On 28 impurities' places, about twice as many fresh starts of the same kinds found nothing lower by more than about 0.01 eV, but other kinds of start often did. The functionals' spread is no bound on the error. Where H, B, C, N, O, F, P, S, Cl or Ar stands for a host atom, it was also searched from farther off that site. That found a lower form or pair at about one site in five, as their records say. Other guests had that search only in a few roomy hosts. About 600 of the searched sites also had a wider search in VASP, which led to a still lower form or pair at about 4% of them, so some of the rest probably have one too.", "lab check": "This method passed its lab check on elemental metals. The main method differed from the measured residual resistivities of 67 solutes and vacancies, in 12 elemental metals, by 30% on average, where our limit for passing is 35%. The 6 vacancies were off by a factor of 1.6 on average (5 too high), and the 12 solutes in cobalt by a factor of 1.6 on average (11 too low). The worst was a magnetic solute, too low by a factor of 4.9 in r²SCAN, but within a quarter in three other functionals. The main method differed from 6 less certain values, among them Ru's only two, by a factor of 2.3 on average. We found no measurement for Rh, Ir or a compound.", "host": {"formula": "Ag", "structure": "fcc", "space group": "Fm-3m (225)", "a, b and c in r²SCAN, Å": [4.105, 4.105, 4.105]}, "defects": [{"defect": "Al on the Ag site", "the added resistivity in the dilute limit, in µΩ·cm per at.%, as a mean over directions": {"r²SCAN": 2.18, "PBEsol": 1.78, "RPBE": 2.13, "LAK": 3.12}, "the methods' range, as % of their mean": 58, "that resistivity from the small cell, in r²SCAN": {"relaxed": 2.22, "with the host's atoms left on their sites": 2.08}, "the relaxed defect, in r²SCAN": {"nearest atoms' distances from it, Å (and those of their sites in the perfect crystal)": ["12 Ag at 2.87 (2.90)"], "largest move of a host atom, Å": 0.03, "swelling of the crystal at a fixed number of sites, Å³, from the stress": -2.5, "Bader charge, e": 0.98}, "search": {"starts": 1}}], "series": ["The resistivity of Al in place of an atom in conductors for wiring", "The resistivity of foreign atoms on the Ag site of Ag"], "structures, in r²SCAN": {"crystal": {"primitive vectors, Å": [[0.0, 2.0523, 2.0523], [2.0523, 0.0, 2.0523], [2.0523, 2.0523, 0.0]], "atoms, Å": ["Ag 0 0 0"], "supercell, in primitive vectors": [[6, 0, 0], [0, 6, 0], [0, 0, 6]]}, "Al on the Ag site": {"place in the crystal, Å": [0.0, 0.0, 0.0], "nearest atoms, from there": ["Al 0 0 0", "Ag 2.032 2.032 0", "Ag -2.032 -2.032 0", "Ag 2.032 0 2.032", "Ag 0 -2.032 2.032", "Ag -2.032 0 -2.032", "Ag 0 2.032 -2.032", "Ag 0 2.032 2.032", "Ag -2.032 0 2.032", "Ag -2.032 2.032 0", "Ag 0 -2.032 -2.032", "Ag 2.032 0 -2.032", "Ag 2.032 -2.032 0", "Ag 0 0 4.119", "Ag 0 4.119 0", "Ag -4.119 0 0", "Ag 4.119 0 0", "Ag 0 -4.119 0", "Ag 0 0 -4.119"]}}, "run_times": ["r²SCAN relaxation of the perfect crystal in our DFT code (1 atoms): 7 s on 8 vCPUs (AMD EPYC).", "r²SCAN relaxations from several starts, without symmetry, in our DFT code (64 atoms): 476 s on 16 vCPUs (AMD EPYC).", "r²SCAN search for lower electronic states in our DFT code (64 atoms): 401 s on 16 vCPUs (AMD EPYC).", "PBEsol stresses of the perfect crystal, for its volume, in our DFT code (1 atoms): 8 s on 8 vCPUs (AMD EPYC).", "PBEsol search for lower electronic states in our DFT code (64 atoms): 159 s on 16 vCPUs (Intel Xeon 6975P-C).", "RPBE stresses of the perfect crystal, for its volume, in our DFT code (1 atoms): 8 s on 8 vCPUs (AMD EPYC).", "RPBE search for lower electronic states in our DFT code (64 atoms): 144 s on 16 vCPUs (AMD EPYC).", "r²SCAN relaxation in our DFT code (216 atoms): 100 s on 16 vCPUs (AMD EPYC).", "r²SCAN residual resistivity in our DFT code, in which at least one calculation stopped for want of memory: 901 s on 16 vCPUs (AMD EPYC 9755).", "r²SCAN residual resistivity in our DFT code (216 atoms): 328 s on 32 vCPUs (Intel Xeon).", "PBEsol residual resistivity in our DFT code (216 atoms): 623 s on 16 vCPUs (Intel Xeon 6975P-C).", "RPBE residual resistivity in our DFT code (216 atoms): 271 s on 16 vCPUs (AMD EPYC).", "LAK stresses of the perfect crystal, for its volume, in our DFT code (1 atoms): 7 s on 8 vCPUs (AMD EPYC).", "LAK residual resistivity in our DFT code, in which at least one calculation stopped for want of memory: 379 s on 16 vCPUs (Intel Xeon).", "LAK residual resistivity in our DFT code (216 atoms): 193 s on 32 vCPUs (AMD EPYC).", "r²SCAN residual resistivity in our DFT code, 2 runs (64 atoms): 71 to 83 s each on 16 vCPUs (AMD EPYC, AMD EPYC 9755).", "r²SCAN single point on the perfect supercell in our DFT code, 2 runs (64 to 216 atoms): 25 to 53 s each on 16 vCPUs (AMD EPYC, Intel Xeon).", "PBEsol single point on the perfect supercell in our DFT code (216 atoms): 50 s on 16 vCPUs (AMD EPYC).", "RPBE single point on the perfect supercell in our DFT code (216 atoms): 50 s on 16 vCPUs (AMD EPYC).", "r²SCAN stresses of the perfect crystal, for its volume, in our DFT code (1 atoms): 6 s on 8 vCPUs (AMD EPYC)."]}